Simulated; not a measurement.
{"formula": "Zn2SnGeP4", "space_group": "I-4", "property": "refractive index and optical absorption", "method": {"name": "r²SCAN by independent particles, moved to HSE06's gap, without excitons, local fields, phonons or spin–orbit coupling", "program": "dft", "known_error": "In our tests on 54 crystals with direct gaps over 1.2 eV, it missed the refractive index measured below the gap by 3% on average, while Abbe numbers were about a quarter too high, and absorption near the edge was often only half the measured."}, "notes": ["The onsets share the error of HSE06's gap. In our tests on 150 semiconductors to which it gave 1 to 4 eV, HSE06 missed the measured gap by 0.3 eV on average, and was up to about 1 eV too narrow in ionic ones.", "The remaining notes are on the crystal's structure and ground state.", "The gap in r²SCAN is typically 20 to 30% too narrow, by our tests."], "caution": "Some of these results are doubtful; see the notes after them.", "structure": {"cell": {"a": 5.548, "c": 11.037}, "sites": [["Zn", "2a", 0, 0, 0], ["Zn", "2c", 0, 0.5, 0.25], ["Sn", "2b", 0, 0, 0.5], ["Ge", "2d", 0, 0.5, 0.75], ["P", "8g", 0.2349, 0.2417, 0.8694]], "relaxed_in": "r²SCAN", "starting_structure": "a calculated one from the Open Quantum Materials Database"}, "values": {"refractive_index_at_long_wavelengths": 3.14, "electronic_permittivity": 9.84, "refractive_index_at_589_nm": 3.66, "refractive_index_at_589_nm_by_polarisation": {"across c": 3.66, "along c": 3.67}, "birefringence_at_long_wavelengths": 0.002, "birefringence_at_589_nm": 0.016, "abbe_number": null, "onset_of_direct_absorption_at_1_per_μm_eV": 2.05, "onset_above_band_gap_eV": 0.17, "onset_of_direct_absorption_at_10_per_μm_eV": 2.69, "direct_absorption_at_589_nm_per_μm": 1.6, "efficiency_of_an_ideal_solar_cell_0.5_μm_thick_by_direct_absorption_percent": 19.1}, "ground_state": {"method": "r²SCAN", "program": "dft", "energy_above_hull_meV_per_atom": 7, "magnetic_order": "none"}, "notes_on_the_results": {"notes": ["Every transition is moved up by 0.47 eV, which makes the least direct gap 2.02 eV, as in HSE06. The band gap in HSE06 is 1.89 eV, and without phonons nothing is absorbed between the two.", "The transition across r²SCAN's least direct gap, at Γ, is allowed: its Kane energy 2|p|²/m is 12 eV, as a mean over polarisations. That is summed over the 3 transitions within about 0.03 eV of the lowest.", "The polarisations' onsets lie close together: their spread, from where one reaches 1 per μm to where all do, is 0.01 eV.", "Up to 9 eV, the mean ε₂, smoothed, has a peak of 18 at 4.8 eV.", "Light of 589 nm lies above the direct gap, so the index there is the real part of a complex one, which we haven't tested and which can change fast with the wavelength. The mean index rises by 0.5022 from 656 to 486 nm, for an Abbe number of 5.3, which doesn't count, since the crystal absorbs at or near those wavelengths.", "Sunlight (AM1.5G) offers 17.3 mA/cm² above the band gap of 1.89 eV, of which a film 500 nm thick on a mirror, with no reflection at its front, absorbs 13.1. With only the radiative loss of a perfect absorber with that gap, a film's efficiency would be 19.1%."]}, "run_times": {"this_property": ["HSE06 single point with band energies (8 atoms, 5×5×5 k-mesh, bands at 3 k-points): 96 s on 16 vCPUs (AMD EPYC).", "r²SCAN single point with independent-particle optics, 2 runs (8 atoms, 5×5×5 k-mesh): 10 s (1 k-point for the optics, 14 empty bands) and 69 s (33 empty bands) on 4 vCPUs (AMD EPYC).", "Together these used 31 vCPU-minutes."]}}